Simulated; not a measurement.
{"formula": "Ba4TiAs4", "space_group": "P4_2/nmc", "property": "spin–orbit splittings at the band edges", "method": {"name": "r²SCAN with spin–orbit coupling", "program": "dft", "known_error": "In our tests on 11 semiconductors with no atom heavier than tellurium, r²SCAN's split-off energies were typically 5% under the measured ones (in Carrier and Wei, arXiv:cond-mat/0403409), while its gaps are usually too narrow, and its spin splittings have had only one test against measurement (Sakano et al., arXiv:1205.3005)."}, "notes": ["The bands, and so the gap, were made self-consistent with spin–orbit coupling, with no atom moved.", "The crystal has an inversion, which with time reversal keeps every level twofold, so no band's spins are split.", "Coordinates of k are in the reciprocal axes of the conventional cell."], "caution": "The crystal's structure or ground state is in some doubt; see the notes after the results.", "structure": {"origin_choice": 2, "cell": {"a": 9.369, "c": 6.943}, "sites": [["Ba", "8g", 0.25, 0.0242, 0.5767], ["Ti", "2a", 0.75, 0.25, 0.75], ["As", "8g", 0.25, 0.5293, 0.0527]], "relaxed_in": "r²SCAN+rVV10", "starting_structure": "a calculated one from the Alexandria database"}, "values": {"r²SCAN_gap_without_the_coupling_eV": 0.95, "r²SCAN_gap_with_the_coupling_eV": 0.86, "valence_top_at": "Γ", "conduction_bottom_at": "near k = (0, 0, 0.15)", "valence_spin_splitting_meV": 0, "valence_spin_splitting_coefficient_α_eV_Å": 0, "conduction_spin_splitting_meV": 0, "conduction_spin_splitting_coefficient_α_eV_Å": 0}, "ground_state": {"method": "r²SCAN+rVV10", "program": "dft", "energy_above_hull_meV_per_atom": 23, "magnetic_order": "none"}, "notes_on_the_results": {"notes": ["Without the coupling, neither edge is a threefold level that lies clear of the other bands, so no split-off energy is given.", "The remaining notes are on the crystal's structure and ground state.", "The crystal lies 23 meV per atom above another structure of this formula, a measured one (COD 1536175) in space group P-43n.", "At its size, the gap in r²SCAN+rVV10 is typically 20 to 40% too narrow, by our tests, and can be under half the real one."]}, "run_times": {"this_property": ["r²SCAN single point, 2 runs (18 atoms): 15 s (16 k-points) and 25 s (72 k-points) on 4 vCPUs (AMD EPYC).", "r²SCAN single point with band energies (18 atoms, 16 k-points, bands at 28 k-points): 11 s on 16 vCPUs (AMD EPYC).", "r²SCAN single point with band energies, 2 runs (18 atoms, 16 k-points): 28 s (bands at 15 k-points) and 31 s (bands at 17 k-points) on 4 vCPUs (AMD EPYC).", "r²SCAN+SOC single point with band energies (18 atoms, 16 k-points, with a search for the band edges over many further k-points): 31 s on 16 vCPUs (AMD EPYC).", "Together these used 18 vCPU-minutes."]}}